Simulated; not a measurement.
{"series": "IrF6* → IrF5* + F* on Ir(211)", "what_changes": "the layer that covers the face", "about": "These values are gathered from the members' own records, and the series may have further members that aren't given here. A pair of members is compared in the methods that have both. The methods disagree on it if two put it in opposite orders, each by more than any stated margin, and it's otherwise too close to tell if one is within that margin. Signs are counted likewise. A percentage is null where the mean size is within the margin. Agreement between methods doesn't show that they're right.", "quantities": [{"quantity": "the top above the free molecule, in eV", "methods_and_checks": ["Plane-wave PAW DFT. rev-vdW-DF2 made the structures and vibrations, from starts that learned potentials proposed, and r²SCAN+rVV10, optB88-vdW and RPBE are single points on those structures. optB88-vdW is close kin to rev-vdW-DF2, so their agreement shows little. RPBE has no dispersion, so it binds large fragments too weakly, to the slab and to each other. A star marks what is adsorbed. Energies are electronic, with no zero-point energy unless they say so. PET-MAD ran with D3 dispersion. A covered cell keeps its whole layer, and no barrier to getting through that is counted. Against 15 barriers of small molecules on Ru, Rh, Ir and NiAl, derived from measurements (three are those of functionals that match molecular beams, one of them RPBE), the mean absolute error was 0.41 eV (46% of the mean size) in rev-vdW-DF2, 0.50 (55%) in r²SCAN+rVV10, 0.35 (39%) in optB88-vdW and 0.16 (18%) in RPBE. On average rev-vdW-DF2 put the 7 from the gas 0.56 eV (77%) too low, the 5 splittings on the surface 0.29 eV (31%) too low and the 3 recombinations 0.28 eV (22%) too high. In rev-vdW-DF2, 29 differences between them of over 0.2 eV (0.87 on average) were 58% off, and 86% had the right sign. So rev-vdW-DF2 missed our pass mark (0.2 eV and 25%, with differences under 50% off and 85% right in sign). RPBE met it. Trends between faces are barely tested. No measured case had a halogen, a precursor or a large ligand, or was on Mo or a silicide. That check is of clean faces. Among spectators only two values were checked, water's binding among O on Ru and CO's barrier to burning among O on Rh (with 0.44 of a layer, against the measured 0.5), and the mean absolute error was 0.18 eV (20% of the mean size) in rev-vdW-DF2, 0.33 (37%) in r²SCAN+rVV10, 0.18 (21%) in optB88-vdW and 0.27 (30%) in RPBE. These are too few for a pass."], "members": [{"member": "none", "rev-vdW-DF2": -2.92, "r²SCAN+rVV10": -3.5, "optB88-vdW": -3.08, "RPBE": -1.72}, {"member": "Al*, 4 in the cell, or 3.7 a nm²", "note": "Its own record lists doubts.", "rev-vdW-DF2": -5.49, "r²SCAN+rVV10": -6.18, "optB88-vdW": -5.89, "RPBE": -4.2}, {"member": "B*, 4 in the cell, or 3.7 a nm²", "note": "Its own record lists doubts.", "rev-vdW-DF2": -4.12, "r²SCAN+rVV10": -4.45, "optB88-vdW": -4.36, "RPBE": -3.05}, {"member": "Si*, 4 in the cell, or 3.7 a nm²", "note": "Its own record lists doubts.", "rev-vdW-DF2": -4.0, "r²SCAN+rVV10": -4.75, "optB88-vdW": -4.23, "RPBE": -2.83}, {"member": "H*, 6 in the cell, or 5.5 a nm²", "note": "Its own record lists doubts.", "rev-vdW-DF2": -1.82, "r²SCAN+rVV10": -2.4, "optB88-vdW": -1.94, "RPBE": -0.46}, {"member": "CH3*, 7 in the cell, or 6.4 a nm²", "note": "Its own record lists doubts.", "rev-vdW-DF2": -2.13, "r²SCAN+rVV10": -2.71, "optB88-vdW": -2.38, "RPBE": -0.03}, {"member": "CO*, 8 in the cell, or 7.3 a nm²", "note": "Its own record lists doubts. ", "rev-vdW-DF2": -1.88, "r²SCAN+rVV10": -2.38, "optB88-vdW": -2.15, "RPBE": 0.16}, {"member": "NH*, 8 in the cell, or 7.3 a nm²", "note": "Its own record lists doubts. ", "rev-vdW-DF2": -2.44, "r²SCAN+rVV10": -3.03, "optB88-vdW": -2.55, "RPBE": -0.59}, {"member": "O*, 8 in the cell, or 7.3 a nm²", "note": "Its own record lists doubts. ", "rev-vdW-DF2": -0.67, "r²SCAN+rVV10": -1.37, "optB88-vdW": -0.8, "RPBE": 1.05}, {"member": "F*, 12 in the cell, or 11.0 a nm²", "note": "Its own record lists doubts. ", "r²SCAN+rVV10": -0.28, "optB88-vdW": 0.26, "RPBE": 2.27}]}]}